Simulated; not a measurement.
{"formula": "NiIr2", "space_group": "Immm", "property": "orbital make-up of the electronic states", "method": {"name": "r²SCAN, with Löwdin's projections of the states", "program": "our DFT code", "known_error": "In our tests on 61 crystals, our DFT code and VASP agreed within 0.05 eV on a centre and 1 point on a share nine times in ten, but another choice of orbitals often changes a share by 10 to 60% of itself, and typically moves a centre by 0.1 eV, or by 0.3 for an early metal's d and 0.7 for a metal's p."}, "notes": ["Our DFT code projects the states on free atoms' orbitals, made orthogonal by Löwdin's method, and our own script averages over energy, so counts and shares are approximate.", "A shell's centre is the mean energy of the middle 80% of its filled states, over all its element's atoms, and its marks are the means around their 10% and 90% points. Its count includes its share of the bonds, so a formally empty shell has one too.", "Energies are from the Fermi level, and states are counted down to −12 eV. A shell may have gaps between its marks, so its centre is a mean and needn't be a level. Weight in a distant band can pull a mark far out, and the centre too.", "Densities of states are of both spins, and are converged to about 5%, except beside narrow peaks and in dips. Those at the Fermi level are averaged over about 0.1 eV, so beside a steep edge they take in its tail.", "The rest of the states lies in shells that aren't named, such as most elements' outer s, or in no orbital, as between the atoms. Most metals' empty p shells aren't projected on, so their neighbours' counts and shares take in part of that weight.", "These states are calculated without spin–orbit coupling, which would split Ir 5d."], "structure": {"cell": {"a": 2.703, "b": 3.687, "c": 7.849}, "sites": [["Ni", "2a", 0, 0, 0], ["Ir", "4i", 0, 0, 0.3348]], "relaxed_in": "r²SCAN", "starting_structure": "a calculated one, made by putting other elements into a structure from the Materials Project or the Crystallography Open Database and relaxing it with the learned potential PET-OMat"}, "values": {"filled_shells": {"Ni 3d": {"electrons_per_atom": 8.8, "centre_eV": -2.05, "lower_mark_eV": -4.4, "upper_mark_eV": -0.7}, "Ir 5d": {"electrons_per_atom": 7.9, "centre_eV": -4.1, "lower_mark_eV": -6.7, "upper_mark_eV": -1.0}}, "states_at_the_fermi_level_per_eV_per_atom": 1.02, "mean_states_per_eV_per_atom_in_ranges_from_the_fermi_level": {"−1.5 to 0 eV": 1.26, "−0.3 to 0 eV": 0.97, "0 to 0.3 eV": 1.15, "0 to 1.5 eV": 0.94}, "shares_at_the_fermi_level_percent": {"Ir 5d": 64, "Ni 3d": 31, "the rest": 5}, "states_at_the_fermi_level_per_eV_per_atom_of_its_element": {"Ni 3d": 0.95, "Ir 5d": 0.98}}, "ground_state": {"method": "r²SCAN", "program": "our DFT code", "energy_above_hull_meV_per_atom": 7, "magnetic_order": "none"}, "notes_on_the_results": {"notes": ["Within 1.5 eV of the Fermi level the density of states, per eV and atom and averaged over about 0.1 eV, is highest (1.89) at the lower end of that range. Within 1.5 eV of the Fermi level it is lowest (0.30) at the upper end of that range."]}, "run_times": {"this_property": ["Our DFT code, r²SCAN single point with density of states (3 atoms, 14×14×14 k-mesh, 26×26×26 k-mesh for the density of states): 18 s on 16 vCPUs (Intel Xeon)."]}}